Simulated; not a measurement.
{"formula": "CdZn3Se4", "space_group": "Amm2", "property": "lattice thermal conductivity", "of": {"temperature_K": 300}, "method": {"name": "the phonons' Boltzmann equation with three-phonon, four-phonon and isotope scattering, and wave-like tunnelling between branches, on forces from r²SCAN+rVV10", "program": "The DFT code, phono3py 4.13 and FourPhonon 1.3, with our own scripts for the force constants", "known_error": "In our test of r²SCAN near 300 K on 44 crystals that are bonded in three dimensions, it lay typically 13% above single crystals' measured values and 50% above polycrystals', and one in ten was off by a factor of 2."}, "notes": ["Cd and Zn are ordered here on sites with like surroundings, over which a real sample may mix them at random. The conductivity is the ordered model's. Scattering by disorder is left out, so the disordered alloy's may be several times lower, above all where it mixes unlike masses.", "The conductivity is a mean over directions, for the perfect lattice as it is at 0 K, whether or not that survives to this temperature.", "The force constants were fitted to the forces in 178 randomly displaced supercells, with Born charges found by perturbation theory with r²SCAN.", "The strongest bonds set the cubic forces' share, which says little of a loosely held atom.", "The carriers' medians are weighted by the heat that each mode carries, and that of the free path needn't be the product of the other two. These medians follow whichever modes still carry the heat, so more scattering can raise them.", "Branches are counted from the lowest at each wavevector.", "The phonons' mesh has 1,190 wavevectors, and a listed mode's share of the heat is that of all its equivalent wavevectors together. The modes nearest Γ also stand for the longer waves that the mesh misses, so their shares, and those of the lowest frequencies, depend on the mesh. The four-phonon rates are sampled at random, so the lifetime and share of a mode that is scattered mostly that way can be far off.", "Tunnelling between branches is in the conductivity, and is left out of the shares of the heat and of the medians.", "The grains' walls are taken to scatter every phonon. The values by axis within one grain have the bulk crystal's tunnelling.", "An element's sites are numbered in the order in which the structure lists them.", "Wavevectors q are in the reciprocal axes of the conventional cell.", "The remaining notes are on the crystal's structure and ground state.", "The gap in r²SCAN+rVV10 is typically 20 to 30% too narrow, by our tests."], "caution": "The crystal's structure or ground state is in some doubt; see the notes after the results.", "values": {"conductivity_W_per_m_K": 6.8, "conductivity_by_axis_W_per_m_K": {"a": 7.4, "b": 6.6, "c": 6.4}, "isotopically_pure_conductivity_W_per_m_K": 7.0, "conductivity_in_100_nm_grains_W_per_m_K": 3.8, "conductivity_by_axis_within_one_100_nm_grain_W_per_m_K": {"a": 4.5, "b": 3.5, "c": 3.4}, "frequency_below_which_heat_is_carried_in_100_nm_grains_cm-1": {"50%": 56, "90%": 115}, "percent_of_heat_by_the_lowest_three_branches_in_100_nm_grains": 45, "lattice_thermal_diffusivity_mm2_per_s": 4.1, "isochoric_heat_capacity_MJ_per_m3_K": 1.65, "heat_carriers": {"median_free_path_nm": 74, "median_speed_km_per_s": 2.0, "median_lifetime_ps": 37, "percent_of_heat_capacity_that_carries_half_the_heat": 1.2}, "frequency_below_which_heat_is_carried_cm-1": {"50%": 37, "90%": 94}, "percent_of_heat_by_frequency_cm-1": {"0 to 20": 16, "20 to 40": 40, "40 to 60": 16, "60 to 80": 12, "80 to 100": 8, "100 to 120": 3, "120 to 140": 2, "over 140": 3}, "percent_of_heat_by_branch": {"1": 23, "2": 23, "3": 19, "4": 5, "5": 3, "6": 4, "7 to 24": 24}, "modes_that_carry_the_most_heat": [{"branch": 3, "at": "q = (1/17, 1/7, 0)", "equivalent_wavevectors": 4, "frequency_cm-1": 30, "speed_km_per_s": 3.9, "lifetime_ps": 110, "percent_of_heat": 2.9}, {"branch": 3, "at": "q = (0, 1/7, 0)", "equivalent_wavevectors": 2, "frequency_cm-1": 25, "speed_km_per_s": 4.2, "lifetime_ps": 140, "percent_of_heat": 2.8}, {"branch": 3, "at": "q = (0, 0, 1/5)", "equivalent_wavevectors": 2, "frequency_cm-1": 23, "speed_km_per_s": 3.9, "lifetime_ps": 140, "percent_of_heat": 2.4}, {"branch": 3, "at": "q = (0, 1/7, 1/5)", "equivalent_wavevectors": 4, "frequency_cm-1": 37, "speed_km_per_s": 4.3, "lifetime_ps": 61, "percent_of_heat": 2.1}, {"branch": 3, "at": "q = (1/17, 0, 0)", "equivalent_wavevectors": 2, "frequency_cm-1": 21, "speed_km_per_s": 4.1, "lifetime_ps": 140, "percent_of_heat": 2.0}, {"branch": 1, "at": "q = (0, 0, 1/5)", "equivalent_wavevectors": 2, "frequency_cm-1": 14, "speed_km_per_s": 2.3, "lifetime_ps": 250, "percent_of_heat": 1.5}, {"branch": 3, "at": "q = (1/17, 0, 1/5)", "equivalent_wavevectors": 4, "frequency_cm-1": 33, "speed_km_per_s": 4.0, "lifetime_ps": 50, "percent_of_heat": 1.4}, {"branch": 1, "at": "q = (1/17, 1/7, 1/5)", "equivalent_wavevectors": 8, "frequency_cm-1": 16, "speed_km_per_s": 1.7, "lifetime_ps": 150, "percent_of_heat": 1.4}], "heat_capacity_weighted_anharmonic_linewidth_percent_of_frequency": 1.5, "cubic_forces_at_classical_thermal_displacements_percent_of_harmonic": 22, "four_phonon_percent_of_heat_carrying_phonons_scattering": 19, "tunnelling_percent_of_conductivity": 2}, "structure": {"cell": {"a": 4.057, "b": 8.147, "c": 11.548}, "sites": [["Cd", "2a", 0, 0, 0], ["Zn", "2a", 0, 0, 0.4969], ["Zn", "4e", 0.5, 0.2486, 0.2477], ["Se", "2b", 0.5, 0, 0.3722], ["Se", "2b", 0.5, 0, 0.8606], ["Se", "4d", 0, 0.2381, 0.6284]], "relaxed_in": "r²SCAN+rVV10", "starting_structure": "a calculated one from the Materials Project"}, "ground_state": {"method": "r²SCAN+rVV10", "program": "dft", "energy_above_hull_meV_per_atom": 19, "magnetic_order": "none"}, "notes_on_the_results": {"notes": ["The conductivity would be 26% higher without four-phonon scattering, and 2% lower in the relaxation-time approximation.", "Our own correction for the longest sound waves, which phono3py's mesh samples poorly, gives 12% of the conductivity.", "Tunnelling isn't calculated again for the mean values without four-phonon scattering, with one isotope of each element and in grains, but is held at 0.13 W/(m K).", "By the fitted force constants, the lowest optical mode at Γ is 38 cm⁻¹, moving the atoms mostly along a, with 47% of its kinetic energy on Cd, 37% on Se (21% on Se2) and 16% on Zn; and the lowest mode of the waves that double the cell, at q = (0, 1/2, 1/2), is 31 cm⁻¹, moving the atoms mostly along a, with 47% of its kinetic energy on Cd, 40% on Se (25% on Se2 and 12% on Se3) and 13% on Zn (10% on Zn2). Under 40 cm⁻¹ the fit can be off by tens of cm⁻¹, and can hide a weak instability.", "A separate calculation of its harmonic spectrum, by frozen waves, found no imaginary mode at its own wavevectors.", "The remaining notes are on the crystal's structure and ground state.", "Another structure of this formula, one from the Materials Project in space group P-43m, lies 6 meV per atom below the crystal."]}, "run_times": {"this_property": ["Drawing of randomly displaced supercells: 2 s on 4 vCPUs (AMD EPYC).", "r²SCAN+rVV10 single point, 132 runs: from 9 s (32 atoms, 2×2×2 k-mesh) to 55 s (40 atoms, 12 k-points) on 16 vCPUs, summing to 35 min.", "r²SCAN+rVV10 single point, 50 runs: from 18 s (24 atoms, 2×2×2 k-mesh) to 32 s (24 atoms, 12 k-points) on 4 vCPUs (AMD EPYC), summing to 20 min.", "r²SCAN DFPT permittivity and Born charges with their ground state (8 atoms, 120 k-points, 528-point k-mesh for the density and further k-points of its own for the field's response): 59 s on 16 vCPUs (AMD EPYC).", "phono3py and FourPhonon, phonon Boltzmann transport with three-phonon scattering and randomly sampled four-phonon processes, after a fit of force constants to given forces (8 atoms, 1,190 three-phonon q-points): 4.1 min on 16 vCPUs (AMD EPYC).", "Together these used 12 vCPU-hours."]}}